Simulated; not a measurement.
{"formula": "SrCa2P2", "space_group": "P-3m1", "property": "point defect", "of": {"defect": "Li on Sr's site"}, "method": {"name": "r²SCAN+rVV10 supercell at one k-point, searched from several starting structures in PBEsol, corrected for its size, and set against HSE06's band edges", "program": "VASP 6.6.1, with our DFT code for the band edges and the permittivity, and pydefect 0.10.1 for the correction", "known_error": "Twenty-four acceptors' levels were 0.26 eV from measured ones on average, and mostly too deep; formation energies were 0.5 eV off for Schottky and Frenkel pairs, nearly all in halides, and a like calculation of neutral oxygen vacancies was 0.8 eV off."}, "notes": ["Charges from +3 to −1 were calculated, in a supercell of 50 atoms whose images lie 11.0 Å apart. There, at one mean-value k-point, away from Γ, VASP relaxed 18 defect structures with PBEsol, and then, with r²SCAN+rVV10, the best at each charge that the defect held. A relaxation stops, often at its first step in the second functional, once it is predicted to gain under 4 meV more in the first or 8 meV in the second, and that gain is counted. One that runs out of steps may have up to 50 meV left. The size correction (after Kumagai and Oba) uses a static permittivity of 12.0 to 14.9 by axis.", "Only the nearest neighbours are listed, so longer bonds may be left out.", "The remaining notes are on the crystal's structure and ground state.", "The gap in r²SCAN+rVV10 is typically 20 to 30% too narrow, by our tests."], "caution": "Some of these results are doubtful; see the notes after them.", "values": {"stable_charges": null, "transition_levels": null, "formation_energy_with_fermi_level_at_valence_band_top_eV": null, "formation_energy_with_fermi_level_in_mid_gap_eV": null}, "structure": {"cell": {"a": 4.689, "c": 7.435}, "sites": [["Sr", "1a", 0, 0, 0], ["Ca", "2d", "1/3", "2/3", 0.3532], ["P", "2d", "1/3", "2/3", 0.7555]], "relaxed_in": "r²SCAN+rVV10", "starting_structure": "a calculated one from the Alexandria database"}, "ground_state": {"method": "r²SCAN+rVV10", "program": "our DFT code", "energy_above_hull_meV_per_atom": 0, "magnetic_order": "none"}, "notes_on_the_results": {"notes": ["The band edges are HSE06's, by our DFT code, 2.3 eV apart. Aligned by the mean electrostatic potential, HSE06's valence-band top lies 0.24 eV below r²SCAN+rVV10's, and its conduction-band bottom 0.15 eV above r²SCAN+rVV10's, whose gap is 1.93 eV with the supercell's settings. Unless it is said below, a deep level stays put while those edges move, so its depth changes by that edge's shift.", "The defect's levels aren't settled, since at a charge of +3 and +2 the whole cell rearranged. Started from the same rearrangement, the perfect supercell gains nothing that matters in PBEsol, so the rearrangement is the defect's own, and reaches too far for this cell.", "The study goes on without counting those runs of the defect, so none of the numbers below is settled. That leaves no calculated state at a charge of +3 and +2, though one there may be stable. It may lie far lower, so any formation energy below may be far too high, and any charge beyond those that were calculated is a guess. As the Fermi level rises through the gap, the defect's charge goes from 0 to −1. (0/−1) lies 0.45 eV above the valence-band top and 1.87 eV below the conduction-band bottom: its hole traps itself on a single P (one with 4 Ca and 2 Sr neighbours), though it is at the point of spreading. That comes from the closed shell's own orbital, counted from the band edge, which avoids the self-interaction that spreads such a carrier. This level moves with that edge, so HSE06's shift is no part of its depth. In our tests a carrier that spreads this far over its neighbours came out 0.2 to 0.3 eV too deep in a cell of the usual size.", "At a charge of −1, it has 3 P at 2.81 to 2.99 Å and 5 Ca at 3.19 to 3.87 Å, where Sr had 6 P at 3.26 Å and 6 Ca at 3.77 Å (of which 1 Ca is now 4.15 Å away and 3 P are now 3.78 to 4.00 Å away), and lies 0.7 Å off the site. At a charge of 0 the defect has the trapped hole. 38% of its orbital is on one P, with 21% in all on two more P, up to 4.5 Å away. The first P's 4 bonds to Ca, of 2.77 to 2.93 Å, lengthen by 0.06 Å, and its 2 bonds to Sr, of 3.20 to 3.23 Å, lengthen by between 0.04 and 0.07 Å.", "Formation energy, not settled: 1.92 eV with the Fermi level in mid-gap (2.63 eV at the valence-band top and 0.76 eV at the conduction-band bottom), under the conditions of growth that favour the defect most, with chemical potentials, counted from the elements at 0 K, of −0.96 eV for Li and −1.43 eV for Sr, in equilibrium with solid Ca₄P₃ (structure by analogy), solid LiCaP from the Materials Project and solid Sr₂Ca₃P₄ (structure by analogy).", "At a charge of 0 the defect can capture an electron from the conduction-band bottom, which frees 1.87 eV. Its luminescence isn't settled, since its levels aren't, so these numbers are only for information. The atoms then move, by 2.2 amu^½ Å in mass-weighted distance, and give 0.26 eV to phonons, so the emission peaks at 1.61 eV. Of that relaxation, 0.15 eV is the correction for the cell's size, mostly for the ions' polarisation beyond it. The motion and its forces are only those within the cell. By the forces that set off that motion, the phonons' mean energy is 31 meV, and so the Huang–Rhys factor is 8.5. That makes the band 0.21 eV wide at half its height in the cold, and 0.29 eV at 300 K. The two states' parabolas cross 2.5 eV up, which is the classical barrier to capture without light. Any error in HSE06's gap passes into these energies.", "At a charge of +3 and +2 at least one starting structure didn't settle, or rearranged the whole cell, and is left out.", "These further numbers aren't settled. States at a charge of +3 and +2 aren't counted, since the whole cell rearranged. If they are counted, then by r²SCAN+rVV10's own states, at +3, +2, +1, 0 and −1, without the trapped one, (+3/−1) lies 0.24 eV above the valence-band top, and the uncounted state at a charge of +2 misses being stable by 0.42 eV."]}, "run_times": {"this_property": ["Our DFT code, r²SCAN single point, 2 runs (5 atoms): 5 s (75 k-points) and 7 s (320 k-points) on 4 vCPUs (AMD EPYC).", "Our DFT code, r²SCAN single point with band energies, 2 runs (5 atoms, 75 k-points): 5 s (bands at 21 k-points) and 9 s (bands at 68 k-points) on 4 vCPUs (AMD EPYC).", "Our DFT code, HSE06 single point with band energies (5 atoms, 75 k-points, bands at 4 k-points): 29 s on 16 vCPUs (AMD EPYC).", "Our DFT code, r²SCAN single point with band energies (5 atoms, 144 k-points, bands at 4 k-points): 7 s on 4 vCPUs (AMD EPYC).", "Our DFT code, r²SCAN DFPT Γ-point phonons, permittivity and Born charges with their ground state (5 atoms, 144 k-points, further k-points of its own for the field's response): 12 s on 16 vCPUs (AMD EPYC).", "pydefect, finite-size charge corrections, 31 runs: 2 to 4 s each on 4 vCPUs, summing to 82 s.", "Its runs, timed or not, include those on the perfect crystal, and any on an element, but not those behind its hull of competing phases."]}}